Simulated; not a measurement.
{"formula": "Nd3PbN", "space_group": "Pm-3m", "property": "plasma frequency and Fermi velocity", "method": {"name": "r²SCAN+rVV10", "program": "Our DFT code and BoltzTraP2 26.3.1", "known_error": "In our tests on 28 metals, its plasma frequencies missed the measured ones by 13% in the median and were mostly too high, most of all in the magnets Fe and FeSn, at 1.7 and 2.6 times the measured."}, "notes": ["BoltzTraP2 interpolated the bands from 84 irreducible k-points. The sums over the Fermi surface are at 300 K, without spin–orbit coupling. The plasma frequency is Drude's, unscreened. All electrons are taken to have one mean free path λ, which isn't calculated. Correlations that make electrons heavier are left out.", "The remaining notes are on the crystal's structure and ground state.", "Nd is calculated as trivalent, with its 4f electrons held in the core, so their moment and levels are left out. Its PAW file is pslibrary's, regenerated with an added f projector that was set by agreement with VASP.", "The ground state's values with spin–orbit coupling are our DFT code's without it, plus the changes that VASP finds in r²SCAN, since our DFT code can't add it with our PAW files that hold 4f electrons in the core."], "structure": {"cell": {"a": 5}, "sites": [["Nd", "3c", 0, 0.5, 0.5], ["Pb", "1a", 0, 0, 0], ["N", "1b", 0.5, 0.5, 0.5]], "relaxed_in": "r²SCAN+rVV10", "starting_structure": "a calculated one from the Materials Project"}, "values": {"plasma_frequency_eV": 4.11, "rms_fermi_velocity_1e5_m_per_s": 5.25, "resistivity_times_mean_free_path_1e-16_ohm_m2": 15.6}, "ground_state": {"method": "r²SCAN+rVV10", "program": "our DFT code", "energy_above_hull_meV_per_atom": 0, "magnetic_order_without_4f_moments": "none"}, "notes_on_the_results": {"notes": ["On their own k-mesh, these sums have 0.59 states per eV and atom at the Fermi level."]}, "run_times": {"this_property": ["Our DFT code, r²SCAN+rVV10 single point with band energies, 2 runs (5 atoms, 500 k-points): 8 s (bands at 35 k-points) and 10 s (bands at 84 k-points) on 4 vCPUs (AMD EPYC).", "Our DFT code, r²SCAN+rVV10 single point with band energies (5 atoms, 500 k-points, bands at 320 k-points): 10 s on 16 vCPUs (AMD EPYC).", "BoltzTraP2, band interpolation and Boltzmann transport, 2 runs (5 atoms, 5 bands): 3 s (35 irreducible k-points) and 4 s (84 irreducible k-points) on 4 vCPUs (AMD EPYC).", "Together these used 4.3 vCPU-minutes."]}}